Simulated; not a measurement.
{"reaction": "TaF2Cl3 → TaF2Cl2 + Cl", "what": "Loss of Cl from trichlorodifluorotantalum as a radical, in the gas", "about": "Each species is calculated as one uncharged molecule in vacuum, in its lowest form found, whatever its form in a real solid, liquid or vapour. Molecules are chosen to fill series, and some have never been made.", "series": ["Loss of Cl from TaCl3Z2 as a radical, in the gas", "Loss of Cl from TaClₙF₅₋ₙ as a radical, in the gas"], "method": {"program": "The DFT code, in Gaussian basis sets, with all electrons and scalar relativity (X2C).", "structures": "Shapes, conformers and spins were searched with the learned potential OrbMol-v2. The lowest few of each spin were then relaxed in PBE0-D3(BJ), which also gave the harmonic vibrations. That used x2c-TZVPPall on C and H, and the energies' basis on other atoms.", "energies": "Single points on those structures, each with a search for lower electronic states, in x2c-TZVPPall (quadruple zeta from K on) with added diffuse functions, and with no counterpoise correction. Open shells are unrestricted, and so is a singlet where that lowers it. Each species has the spin that is lowest in ωB97M-V, which is the main method. ωB97M(2) is a double hybrid. Its second-order term can fail badly for a partly filled d shell, above all in the first row.", "CCSD(T)": "On restricted Hartree–Fock orbitals, in x2c-TZVPPall, plus MP2's change on going to x2c-QZVPPall with added diffuse functions. Hf to Hg instead have cc-pwCVTZ-PP and cc-pwCVQZ-PP, with core potentials. The valence is correlated, with any shells just under it, and the rest is frozen. It isn't extrapolated to a complete basis.", "thermal_terms": "An ideal gas at 1 bar, of rigid rotors with PBE0-D3(BJ)'s unscaled harmonic vibrations. The entropy of modes under about 100 cm⁻¹ is damped by Grimme's formula. Only one conformer counts, so entropies and free energies of floppy molecules are rough. All the methods share these terms, and the spin–orbit shift.", "charges_and_bond_orders": "Intrinsic charges and spin populations come from the DFT code's own form of intrinsic atomic orbitals, and bond orders are Wiberg–Mayer indices in similar orbitals.", "spin_orbit_coupling": "Its shift is that of self-consistent two-component PBE0, in a triple-zeta basis with spin–orbit core potentials on heavy atoms. A light degenerate radical has its first-order lowering instead, and a free F, Cl or Br atom has its hydride's shift plus that lowering (an atom's from the DFT code's built-in PBE atom)."}, "check_against_measurements": "On 30 measured transition metals' bond enthalpies (nearly all to F, Cl or methyl, and none of them to Zr or Hf), ωB97M-V is off by a mean of 18 kJ/mol (4.8%), and passes the marks that were set beforehand. Its changes between like molecules are 23% off, and 47 of the 49 clear ones have the right sign. The other methods' mean errors are PBE0-D3(BJ) 3.7%, r²SCAN-D4 6.2%, ωB97M(2) 5.3%, CCSD(T) 3.8% on 25. CCSD(T)'s leaves out 1 case with a free Cu atom or opposed spins, withheld by a rule made after this check showed that such values can be far off.", "check_of_the_search": "Of 139 random reactions that were searched again, with 2.5 times the effort and other random starts, 0 of 263 species and 2 of 32 saddles came out over 4 kJ/mol lower. The largest fall in a barrier was 41 kJ/mol (13%). The reaction enthalpies moved by a mean of 0.1 kJ/mol (0.04%). That leaves out 1 whose repeat hadn't ended.", "products_less_reactants": {"enthalpy_at_298_K_kJ_per_mol": {"ωB97M-V": 382.0, "PBE0-D3(BJ)": 386.6, "r²SCAN-D4": 401.2, "ωB97M(2)": 391.2, "CCSD(T)": 387.0}, "agreement": "The 5 values agree on its sign. They span 19 kJ/mol, or 5% of ωB97M-V's.", "its_parts_kJ_per_mol": {"ωB97M-V electronic energy": 389.8, "spin–orbit shift": -5.6, "PBE0-D3(BJ) zero-point energy": -4.6, "heating to 298 K": 2.4}, "PBE0-D3(BJ)_entropy_at_298_K_J_per_mol_K": 152, "ωB97M-V_Gibbs_energy_at_1_bar_kJ_per_mol": {"298 K": 337, "500 K": 305, "700 K": 274}, "D3(BJ)_dispersion's_part_of_PBE0's_value_kJ_per_mol": 7.3}, "the_broken_bond_in_PBE0-D3(BJ)": {"ligand": "Cl", "distances_Å": {"Ta–Cl": 2.264}, "bond_order": 1.05, "relaxed_force_constant_N_per_m": 262, "ligand's_intrinsic_charge_e": -0.25, "ligand's_Bader_charge_e": -0.51, "electronic_energy_to_part_the_unrelaxed_fragments_kJ_per_mol": 458, "their_relaxation_afterwards_kJ_per_mol": {"the rest": -64, "the ligand": 0}}, "ceilings_on_the_rate": {"method": "A rough ceiling, as no path was searched: the equilibrium constant, times the rate at which the two products would rejoin if every collision of hard spheres 5 Å across did so, and at most kT/h. A barrier to rejoining, a change of spin or the need to line up makes the real rate lower, perhaps by powers of ten. It's the forward rate alone, in the high-pressure limit, so a small molecule at a reactor's pressure can be far slower, and a surface far faster. The rates aren't checked against measurements, and an error of 10 kJ/mol changes one 8-fold at 300 °C. The methods share their entropies, whose error can be tenfold too, and isn't in the spread.", "200 °C": {"log10_of_the_rate_per_s": {"ωB97M-V": -24.3, "PBE0-D3(BJ)": -24.9, "r²SCAN-D4": -26.5, "ωB97M(2)": -25.4, "CCSD(T)": -24.9}, "spread_across_methods_in_powers_of_ten": 2.1, "in_ωB97M-V": {"set_by": "the products' parting", "ΔH_kJ_per_mol": 382, "log10_of_the_prefactor_of_exp(−ΔH/RT)_per_s": 17.8}}, "300 °C": {"log10_of_the_rate_per_s": {"ωB97M-V": -17.0, "PBE0-D3(BJ)": -17.4, "r²SCAN-D4": -18.8, "ωB97M(2)": -17.8, "CCSD(T)": -17.5}, "spread_across_methods_in_powers_of_ten": 1.7, "in_ωB97M-V": {"set_by": "the products' parting", "ΔH_kJ_per_mol": 382, "log10_of_the_prefactor_of_exp(−ΔH/RT)_per_s": 17.8}}, "400 °C": {"log10_of_the_rate_per_s": {"ωB97M-V": -11.9, "PBE0-D3(BJ)": -12.2, "r²SCAN-D4": -13.3, "ωB97M(2)": -12.6, "CCSD(T)": -12.2}, "spread_across_methods_in_powers_of_ten": 1.5, "in_ωB97M-V": {"set_by": "the products' parting", "ΔH_kJ_per_mol": 382, "log10_of_the_prefactor_of_exp(−ΔH/RT)_per_s": 17.8}}}, "species": [{"species": "TaF2Cl3", "name": "trichlorodifluorotantalum", "formula": "Cl3F2Ta", "spin": "singlet", "starts_relaxed": {"by the learned potential": 16, "by DFT, until clearly higher": 4}, "in_PBE0-D3(BJ)": {"bonds_to_the_centre": [{"ligand": "F", "count": 2, "distances_Å": {"Ta–F": 1.872}, "bond_order": 0.82, "relaxed_force_constant_N_per_m": 439, "ligand's_intrinsic_charge_e": -0.46}, {"ligand": "Cl", "count": 3, "distances_Å": {"Ta–Cl": 2.264}, "bond_order": 1.05, "relaxed_force_constant_N_per_m": 262, "ligand's_intrinsic_charge_e": -0.25}], "angles_degrees": {"Cl–Ta–Cl": [120], "Cl–Ta–F": [90], "F–Ta–F": [180]}, "centre's_charge_e": {"intrinsic": 1.66, "Bader": 2.85}, "dipole_moment_D": 0.0, "highest_filled_level_eV": -10.12, "orbital_gap_eV": 7.2, "zero_point_energy_kJ_per_mol": 21.8, "entropy_at_298_K_J_per_mol_K": 381, "strongest_harmonic_infrared_bands_[cm⁻¹,km/mol]": [[155, 2], [169, 45], [415, 208], [654, 223]], "atoms_Å": "Ta 0.000 0.000 0.000; F -0.226 -1.320 -1.307; F 0.225 1.320 1.308; Cl 2.240 -0.324 -0.057; Cl -1.281 -1.200 1.430; Cl -0.960 1.524 -1.373"}}, {"species": "TaF2Cl2", "name": "dichlorodifluorotantalum", "formula": "Cl2F2Ta", "spin": "doublet", "⟨S²⟩_in_ωB97M-V": 0.752, "starts_relaxed": {"by the learned potential": 16, "by DFT, until clearly higher": 5}, "in_PBE0-D3(BJ)": {"bonds_to_the_centre": [{"ligand": "F", "count": 2, "distances_Å": {"Ta–F": 1.854}, "bond_order": 0.87, "relaxed_force_constant_N_per_m": 471, "ligand's_intrinsic_charge_e": -0.45}, {"ligand": "Cl", "count": 2, "distances_Å": {"Ta–Cl": 2.273}, "bond_order": 1.04, "relaxed_force_constant_N_per_m": 274, "ligand's_intrinsic_charge_e": -0.31}], "angles_degrees": {"Cl–Ta–Cl": [129], "Cl–Ta–F": [99], "F–Ta–F": [135]}, "centre's_charge_e": {"intrinsic": 1.53, "Bader": 2.47}, "centre's_intrinsic_spin_population": 0.93, "dipole_moment_D": 0.25, "highest_filled_level_eV": -6.21, "orbital_gap_eV": 3.73, "zero_point_energy_kJ_per_mol": 17.2, "entropy_at_298_K_J_per_mol_K": 368, "strongest_harmonic_infrared_bands_[cm⁻¹,km/mol]": [[123, 4], [150, 21], [400, 140], [680, 172], [692, 44]], "atoms_Å": "Ta 0.000 0.000 0.000; F 0.381 -1.748 0.487; F -0.049 0.945 -1.594; Cl 1.752 1.050 0.997; Cl -2.209 0.059 0.534"}}, {"species": "Cl", "name": "chlorine atom", "formula": "Cl", "smiles": "[Cl]", "spin": "doublet", "⟨S²⟩_in_ωB97M-V": 0.752}], "run_times": ["search over shapes, conformers and spins, with the learned potential OrbMol-v2, 2 runs (5 to 6 atoms): 24 to 26 s each on 4 vCPUs (AMD EPYC).", "PBE0-D3(BJ) relaxations and vibrations, in the DFT code, 3 runs (1 to 6 atoms): 5 to 1,637 s each on 4 vCPUs (AMD EPYC, Intel Xeon).", "single points in four functionals, with PBE0's charges and bond orders, in the DFT code, 3 runs (1 to 6 atoms): 7 to 141 s each on 4 vCPUs (AMD EPYC, Intel Xeon).", "PBE0 single points without and with spin–orbit coupling, in the DFT code, 3 runs (2 to 6 atoms): 3 to 53 s each on 4 vCPUs (AMD EPYC).", "CCSD(T) in a triple-zeta basis, and MP2 in a quadruple-zeta one, in the DFT code, 2 runs (5 to 6 atoms): 77 to 205 s each on 16 vCPUs (AMD EPYC).", "CCSD(T) in a triple-zeta basis, and MP2 in a quadruple-zeta one, in the DFT code (1 atoms): 4 s on 4 vCPUs (AMD EPYC).", "PBE0-D3(BJ) single points of the two unrelaxed fragments, in the DFT code (5 atoms): 16 s on 4 vCPUs (AMD EPYC)."]}